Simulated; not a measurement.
{"formula": "VCr", "space_group": "Fd-3m", "property": "relaxed structure and formation energy", "method": {"name": "r²SCAN", "program": "dft", "known_error": "On magnetic metals in our tests, it missed measured formation enthalpies by 0.08 eV per atom and volumes by 2% on average. Its competing phases and elements may have used any of our builds. Put on one zero, their energies agreed within 0.13 meV per atom in nine of ten, but about one magnetic run in fifty ended in another state."}, "notes": ["A learned potential took the relaxation's first steps, and DFT finished it. No distortion of lower symmetry was looked for, except any that an order of spins or orbitals brings, so the crystal may be unstable against one.", "The hull is built from a list of measured and predicted phases of these elements, in the same method. Most of those were relaxed by a learned potential and then loosely by DFT, which in a few left the potential's cell as it was.", "In our tests the cohesive energies of 22 transition metals missed by 0.4 eV per atom on average, and a compound carries its elements' errors in proportion.", "The states at the Fermi level are averaged over about 0.1 eV.", "The formation energy is relative to bcc V and antiferromagnetic bcc Cr.", "r²SCAN puts the magnetic metals Cr, Fe and Co too low in energy beside many of their compounds, so one that has been made can seem unstable, most of all where that element is among its competing phases. In our tests, the formation energies of CoSb, Co₂P, Zr₂Co, HfCo₂, FeGe, FeSi and Cr₃Si lay about 0.1 to 0.2 eV per atom above measured ones, but those of Pt's alloys with Cr or Fe (CrPt₃, FePt, FePt₃ and Fe₃Pt) lay about as far below.", "r²SCAN can give a metal moments that are too large, or that the real one lacks, and can choose the wrong order."], "caution": "Some of these results are doubtful; see the notes after them.", "values": {"formation_energy_eV_per_atom": 0.081, "energy_above_hull_meV_per_atom": 81, "cohesive_energy_eV_per_atom": 4.0, "band_gap_eV": 0.0, "states_at_fermi_level_per_eV_per_atom": 1.05, "unenhanced_sommerfeld_coefficient_mJ_per_K2_per_mol_of_atoms": 2.47, "density_g_per_cm3": 6.9, "volume_Å3_per_atom": 12.39, "magnetic_order": "antiferromagnetic", "kind_of_order_is_decided_in_this_method": false, "net_moment_μB_per_formula_unit": 0.0, "dimensions_of_bonding": 3, "is_polar": false, "nearest_neighbours_Å": {"V–Cr": 2.52}, "neighbours": {"V": "10 Cr (4 at 2.52 and 6 at 2.92 Å) and 4 V at 2.52 Å", "Cr": "10 V (4 at 2.52 and 6 at 2.92 Å) and 4 Cr at 2.52 Å"}, "lowest_mixture_of_other_formulas": [{"formula": "Cr", "share_of_atoms": 0.5}, {"formula": "V", "share_of_atoms": 0.5}], "energy_above_that_mixture_meV_per_atom": 81}, "structure": {"origin_choice": 2, "cell": {"a": 5.83}, "sites": [["V", "8a", 0.125, 0.125, 0.125], ["Cr", "8b", 0.375, 0.375, 0.375]], "relaxed_in": "r²SCAN", "before_relaxation": {"source": "a calculated one from the Alexandria database", "space_group": "Fd-3m", "origin_choice": 2, "cell": {"a": 5.827}, "sites": [["V", "8a", 0.125, 0.125, 0.125], ["Cr", "8b", 0.375, 0.375, 0.375]]}}, "notes_on_the_results": {"notes": ["Another structure of this formula, one built by analogy with a form of VMn, in space group Pm-3m, lies 51 meV per atom below the crystal. That structure has a formation energy of 0.030 eV per atom and 12.7 Å³ per atom, and is listed with 2 atoms in its primitive cell. On its own mesh of k-points, that structure's gap is zero in r²SCAN.", "The magnetic order is undecided, since the lowest states are too close to rank with confidence."]}, "run_times": {"relaxation_and_ground_state": ["The learned potential PET-OMat, first guess at the structure, which DFT may not use (4 atoms): 12 s on 4 vCPUs (Intel Xeon).", "r²SCAN single point, 21 runs: from 3 s (4 atoms, 9×9×9 k-mesh, light settings) to 14 s (8 atoms, 432 k-points, spin-polarised, light settings) on 4 vCPUs (Intel Xeon), summing to 2.6 min.", "r²SCAN relaxation, 5 runs (4 atoms): from 4 s (9×9×9 k-mesh, 5 steps) to 15 s (9×9×9 k-mesh, spin-polarised, 10 steps) on 4 vCPUs (Intel Xeon), summing to 46 s.", "r²SCAN relaxation, 2 runs (4 atoms, 16×16×16 k-mesh, spin-polarised): 16 s (5 steps) and 28 s (6 steps) on 16 vCPUs (Intel Xeon).", "r²SCAN single point with band energies (4 atoms, 16×16×16 k-mesh, bands at 145 k-points, spin-polarised): 17 s on 4 vCPUs (Intel Xeon).", "Together these used 27 vCPU-minutes."]}}